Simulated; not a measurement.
{"formula": "C11H16BNO4", "space_group": "P2_1", "property": "band gap", "method": {"name": "HSE06, without phonons or spin–orbit coupling, but for the values that name the coupling", "program": "dft", "known_error": "In our tests on crystals of molecules or rare-gas atoms, HSE06's gap was 2 to 4.6 eV narrower than our G₀W₀'s and 3.8 narrower than one measured band gap, though 0.3 above one edge of absorption."}, "notes": ["Coordinates of k are in the reciprocal axes of the conventional cell."], "structure": {"cell": {"a": 5.606, "b": 8.918, "c": 11.498, "beta": 92.51}, "sites": [["C", "2a", 0.0022, 0, 0.0548], ["C", "2a", 0.0483, 0.9472, 0.6588], ["C", "2a", 0.0553, 0.8505, 0.563], ["C", "2a", 0.0921, 0.8654, 0.1263], ["C", "2a", 0.129, 0.3478, 0.5221], ["C", "2a", 0.1143, 0.0784, 0.2534], ["C", "2a", 0.1511, 0.5407, 0.3333], ["C", "2a", 0.2369, 0.4773, 0.0104], ["C", "2a", 0.2498, 0.937, 0.2225], ["C", "2a", 0.3246, 0.4424, 0.5123], ["C", "2a", 0.3362, 0.5388, 0.4176], ["H", "2a", 0.058, 0.3053, 0.8377], ["H", "2a", -0.0242, 0.0555, 0.3146], ["H", "2a", 0.0802, 0.2214, 0.1076], ["H", "2a", 0.1323, 0.0311, 0.9911], ["H", "2a", 0.1206, 0.2716, 0.5955], ["H", "2a", 0.1799, 0.6614, 0.8484], ["H", "2a", 0.1621, 0.6144, 0.2587], ["H", "2a", 0.2069, 0.7758, 0.5555], ["H", "2a", 0.1905, 0.7875, 0.0733], ["H", "2a", 0.2263, 0.1696, 0.2872], ["H", "2a", 0.2761, 0.8635, 0.2977], ["H", "2a", 0.4165, 0.0785, 0.8779], ["H", "2a", 0.4241, 0.9659, 0.1898], ["H", "2a", 0.4688, 0.4411, 0.5781], ["H", "2a", 0.49, 0.6114, 0.4096], ["H", "2a", 0.5081, 0.8355, 0.8407], ["B", "2a", 0.2539, 0.9508, 0.7558], ["O", "2a", 0.2515, 0.3628, 0.075], ["O", "2a", 0.2998, 0.0839, 0.8112], ["O", "2a", 0.3723, 0.8203, 0.7832], ["O", "2a", 0.3982, 0.572, -0.0019], ["N", "2a", -0.0068, 0.1272, 0.14]], "relaxed_in": "r²SCAN+rVV10", "starting_structure": "a measured one from the Crystallography Open Database"}, "values": {"band_gap_eV": 5.16, "gap_type": "indirect", "valence_top_at": "zone-boundary point k = (0.5, 0, −0.5)", "conduction_bottom_at": "zone-boundary point k = (0, 0, 0.5)", "least_direct_gap_eV": 5.36, "least_direct_gap_at": "zone-boundary point k = (0, 0, 0.5)", "band_gap_with_spin_orbit_eV": 5.16}, "ground_state": {"method": "r²SCAN+rVV10", "program": "dft", "energy_above_hull_meV_per_atom": 142, "band_gap_eV": 4.41, "magnetic_order": "none"}, "notes_on_the_results": {"notes": ["Spin–orbit coupling doesn't change the gap in r²SCAN on this structure, and so is taken not to change HSE06's.", "The remaining notes are on the crystal's structure and ground state.", "Its volume ends 7% smaller than in the measured structure from which it began. The calculation leaves out thermal and zero-point expansion."]}, "run_times": {"this_property": ["HSE06 single point with band energies (66 atoms, 18 k-points, bands at 7 k-points): 82 s on 32 vCPUs (Intel Xeon).", "r²SCAN single point, 2 runs (66 atoms): 17 s (16 k-points) and 34 s (72 k-points) on 16 vCPUs (Intel Xeon).", "r²SCAN single point with band energies, 2 runs (66 atoms, 16 k-points): 16 s (bands at 31 k-points) and 65 s (bands at 53 k-points) on 16 vCPUs.", "r²SCAN+SOC single point with band energies (66 atoms, 16 k-points, with a search for the band edges over many further k-points): 2.1 min on 16 vCPUs (Intel Xeon).", "Together these used 1.9 vCPU-hours.", "Of these, the runs added for a study of the band edges with spin–orbit coupling (methods run: r²SCAN, r²SCAN+SOC) used 68 vCPU-minutes.", "A calculation may also rest on runs that weren't added for it."]}}